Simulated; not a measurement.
{"formula": "Mg2CoNiGe2", "space_group": "Ibam", "property": "Bader charges", "method": {"name": "r²SCAN, with Bader's analysis of the density", "program": "our DFT code", "known_error": "In our tests on over 100 crystals, our DFT code's and VASP's mean charges of an element differed by 0.01 e in the median, and by about 0.3 e at most, in perchlorates, where our DFT code's match a calculation with all the electrons."}, "notes": ["A Bader charge is not an oxidation state: in a salt it's usually smaller, and in an alloy it also counts how the atoms share the space.", "Our own script averages the atoms' charges, and gives any maximum of the density on a bond between two like atoms of a non-metal or metalloid to those atoms.", "Electrons between the atoms, as in an electride, count as an atom's unless the density has a maximum there.", "The remaining notes are on the crystal's structure and ground state.", "r²SCAN puts the magnetic metals Cr, Fe and Co too low in energy beside many of their compounds, so one that has been made can seem unstable, most of all where that element is among its competing phases.", "r²SCAN can give a metal moments that are too large, or that the real one lacks, and can choose the wrong order."], "structure": {"cell": {"a": 5.542, "b": 12.211, "c": 5.501}, "sites": [["Mg", "8j", 0.247, 0.3412, 0], ["Co", "4a", 0, 0, 0.25], ["Ni", "4b", 0.5, 0, 0.25], ["Ge", "8j", 0.246, 0.114, 0]], "relaxed_in": "r²SCAN", "starting_structure": "a calculated one from the Alexandria database"}, "values": {"mean_charges_e": {"Mg": 1.6, "Co": -0.4, "Ni": -0.5, "Ge": -1.15}, "mean_basin_volumes_Å3": {"Mg": 6.2, "Co": 14.2, "Ni": 14.4, "Ge": 26.0}}, "ground_state": {"method": "r²SCAN", "program": "our DFT code", "energy_above_hull_meV_per_atom": 7, "magnetic_order": "antiferromagnetic"}, "run_times": {"this_property": ["Our DFT code, r²SCAN single point with Bader charges (12 atoms, 480 k-points, spin-polarised): 87 s on 16 vCPUs (AMD EPYC)."]}}